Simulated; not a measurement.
{"formula": "Ag2HgSnSe2S2", "space_group": "C2", "property": "Bader charges", "method": {"name": "r²SCAN+rVV10, with Bader's analysis of the density", "program": "our DFT code", "known_error": "In our tests on over 100 crystals, our DFT code's and VASP's mean charges of an element differed by 0.01 e in the median, and by about 0.3 e at most, in perchlorates, where our DFT code's match a calculation with all the electrons."}, "notes": ["A Bader charge is not an oxidation state: in a salt it's usually smaller, and in an alloy it also counts how the atoms share the space.", "Our own script averages the atoms' charges, and gives any maximum of the density on a bond between two like atoms of a non-metal or metalloid to those atoms.", "The values leave out spin–orbit coupling.", "The remaining notes are on the crystal's structure and ground state.", "The ground state's two gaps alone don't show whether spin–orbit coupling has inverted the bands.", "r²SCAN+rVV10 puts Cu's and Ag's filled d levels too high, so such a compound's gap is typically 0.6 to 1.1 eV too narrow, and can close."], "structure": {"cell": {"a": 13.387, "b": 5.805, "c": 5.874, "beta": 115.57}, "sites": [["Ag", "4c", 0.2461, 0, 0.2892], ["Hg", "2a", 0, 0.5574, 0], ["Sn", "2b", 0, 0.0417, 0.5], ["Se", "4c", 0.1333, 0.7854, 0.8562], ["S", "4c", 0.1157, 0.2676, 0.3624]], "relaxed_in": "r²SCAN+rVV10", "starting_structure": "a calculated one from the Open Quantum Materials Database"}, "values": {"mean_charges_e": {"Ag": 0.38, "Hg": 0.51, "Sn": 1.42, "Se": -0.58, "S": -0.77}, "mean_basin_volumes_Å3": {"Ag": 22.6, "Hg": 25.9, "Sn": 20.2, "Se": 30.7, "S": 26.6}}, "ground_state": {"method": "r²SCAN+rVV10", "program": "our DFT code", "energy_above_hull_meV_per_atom": 29, "magnetic_order": "none"}, "run_times": {"this_property": ["Our DFT code, r²SCAN+rVV10 single point with Bader charges (8 atoms, 200 k-points): 20 s on 4 vCPUs (AMD EPYC)."]}}